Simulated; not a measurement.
{"formula": "Na2ZnS2", "space_group": "Ibam", "property": "electronic permittivity and Born charges", "method": {"name": "HSE06 perturbation theory, with the ions held, on the structure from r²SCAN", "program": "dft", "known_error": "In our tests of HSE06 on 19 crystals without moments, the electronic permittivity was typically 2% from the measured one, and at worst 35% too low."}, "notes": ["The indices and the reflectance, at normal incidence, hold well below the gap and above the vibrations, and the polarisability is by Clausius and Mossotti's relation. A single permittivity is a mean over directions, and the single index and the reflectance follow from the mean electronic permittivity. The principal indices are listed lowest first, and the birefringence is their spread.", "Tensors have x along a and y in the plane of a and b, and a Born tensor is that of the atom at its site's listed position, with a row for each direction of the field.", "The structure's stability wasn't tested in HSE06.", "The remaining notes are on the crystal's structure and ground state.", "The gap in r²SCAN is typically 20 to 30% too narrow, by our tests."], "caution": "Some of these results are doubtful; see the notes after them.", "structure": {"cell": {"a": 6.377, "b": 11.155, "c": 5.863}, "sites": [["Na", "8j", 0.1532, 0.3578, 0], ["Zn", "4a", 0, 0, 0.25], ["S", "8j", 0.2136, 0.1116, 0]], "relaxed_in": "r²SCAN", "starting_structure": "a calculated one from the Materials Project"}, "values": {"electronic_permittivity": 3.87, "refractive_index": 1.97, "principal_refractive_indices": [1.906, 1.941, 2.055], "birefringence": 0.149, "reflectance_below_the_gap": 0.106, "electronic_polarisability_Å3_per_formula_unit": 12.2, "electronic_permittivity_tensor": [[3.77, 0, 0], [0, 3.63, 0], [0, 0, 4.22]], "born_charges_e": [{"site": "Na", "mean": 1.16, "tensor": [[1.2, 0.18, 0], [0.02, 1.16, 0], [0, 0, 1.13]]}, {"site": "Zn", "mean": 1.72, "tensor": [[1.5, 0, 0], [0, 1.32, 0], [0, 0, 2.33]]}, {"site": "S", "mean": -2.02, "tensor": [[-1.95, -0.45, 0], [-0.5, -1.82, 0], [0, 0, -2.3]]}]}, "ground_state": {"method": "r²SCAN", "program": "dft", "energy_above_hull_meV_per_atom": 10, "magnetic_order": "none"}, "notes_on_the_results": {"notes": ["Those differ slightly, which adds to the error of any difference between the runs, and can by itself fail a check.", "The field's k-mesh was a little too coarse. So HSE06's response is corrected by two thirds of the change that r²SCAN shows from that mesh to a converged one, since HSE06's electronic permittivity changed by about that share in our tests. Uncorrected, the mean electronic permittivity is 3.80."]}, "run_times": {"this_property": ["HSE06 single point (10 atoms, 16 k-points): 7 s on 16 vCPUs (Intel Xeon).", "HSE06 DFPT permittivity and Born charges with their ground state (10 atoms, 16 k-points): 3.2 min on 16 vCPUs (AMD EPYC).", "r²SCAN DFPT permittivity and Born charges with their ground state (10 atoms, 16 k-points): 48 s on 4 vCPUs (AMD EPYC).", "r²SCAN DFPT permittivity and Born charges with their ground state (10 atoms, 48 k-points, further k-points of its own for the field's response): 11 s on 16 vCPUs (AMD EPYC).", "Together these used 60 vCPU-minutes."]}}